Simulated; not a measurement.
{"formula": "LiGaSi", "space_group": "F-43m", "property": "lattice thermal conductivity", "of": {"temperature_K": 300}, "method": {"name": "the phonons' Boltzmann equation with three-phonon, four-phonon and isotope scattering, and wave-like tunnelling between branches, on forces from r²SCAN", "program": "The DFT code, phono3py 4.13 and FourPhonon 1.3, with our own scripts for the force constants", "known_error": "In our test of r²SCAN near 300 K on 44 crystals that are bonded in three dimensions, it lay typically 13% above single crystals' measured values and 50% above polycrystals', and one in ten was off by a factor of 2."}, "notes": ["The conductivity is a mean over directions, for the perfect lattice as it is at 0 K, whether or not that survives to this temperature.", "The force constants were fitted to the forces in 78 randomly displaced supercells, with Born charges found by perturbation theory with r²SCAN.", "The strongest bonds set the cubic forces' share, which says little of a loosely held atom.", "The carriers' medians are weighted by the heat that each mode carries, and that of the free path needn't be the product of the other two. These medians follow whichever modes still carry the heat, so more scattering can raise them.", "Branches are counted from the lowest at each wavevector.", "The phonons' mesh has 4,913 wavevectors, and a listed mode's share of the heat is that of all its equivalent wavevectors together. The modes nearest Γ also stand for the longer waves that the mesh misses, so their shares, and those of the lowest frequencies, depend on the mesh.", "Tunnelling between branches is in the conductivity, and is left out of the shares of the heat and of the medians.", "The grains' walls are taken to scatter every phonon.", "The crystal is taken as perfectly ordered, and any mixing of its elements on one kind of site, as in a solid solution, would usually lower the conductivity, and greatly if their masses differ widely.", "Wavevectors q are in the reciprocal axes of the conventional cell.", "The remaining notes are on the crystal's structure and ground state.", "A real form can lie above another if it is made at high pressure or temperature. DFT can also misrank two forms, as r²SCAN puts rutile above anatase, and hcp Co above bcc."], "caution": "The crystal's structure or ground state is in some doubt; see the notes after the results.", "structure": {"cell": {"a": 5.828}, "sites": [["Li", "4a", 0, 0, 0], ["Ga", "4c", 0.25, 0.25, 0.25], ["Si", "4b", 0.5, 0.5, 0.5]], "relaxed_in": "r²SCAN", "starting_structure": "a calculated one from the Materials Project"}, "values": {"conductivity_W_per_m_K": 11, "isotopically_pure_conductivity_W_per_m_K": 12, "conductivity_in_100_nm_grains_W_per_m_K": 6.4, "frequency_below_which_heat_is_carried_in_100_nm_grains_cm-1": {"50%": 94, "90%": 165}, "percent_of_heat_by_the_lowest_three_branches_in_100_nm_grains": 93, "lattice_thermal_diffusivity_mm2_per_s": 5.2, "isochoric_heat_capacity_MJ_per_m3_K": 2.19, "heat_carriers": {"median_free_path_nm": 79, "median_speed_km_per_s": 3.3, "median_lifetime_ps": 16, "percent_of_heat_capacity_that_carries_half_the_heat": 0.92}, "frequency_below_which_heat_is_carried_cm-1": {"50%": 75, "90%": 133}, "percent_of_heat_by_frequency_cm-1": {"0 to 40": 26, "40 to 60": 16, "60 to 80": 10, "80 to 100": 21, "100 to 120": 13, "120 to 140": 6, "140 to 160": 3, "160 to 180": 1, "over 180": 5}, "percent_of_heat_by_branch": {"1": 24, "2": 30, "3": 41, "4": 1, "5": 1, "6": 2, "7 to 9": 1}, "modes_that_carry_the_most_heat": [{"branch": 3, "at": "q = (1/17, 1/17, 1/17)", "equivalent_wavevectors": 8, "frequency_cm-1": 39, "speed_km_per_s": 6.5, "lifetime_ps": 92, "percent_of_heat": 8.5}, {"branch": 3, "at": "q = (2/17, 0, 0)", "equivalent_wavevectors": 6, "frequency_cm-1": 40, "speed_km_per_s": 5.8, "lifetime_ps": 96, "percent_of_heat": 5.0}, {"branch": 1, "at": "q = (3/17, 1/17, 1/17)", "equivalent_wavevectors": 24, "frequency_cm-1": 41, "speed_km_per_s": 3.6, "lifetime_ps": 58, "percent_of_heat": 3.5}, {"branch": 2, "at": "q = (3/17, 1/17, 1/17)", "equivalent_wavevectors": 24, "frequency_cm-1": 42, "speed_km_per_s": 3.4, "lifetime_ps": 52, "percent_of_heat": 2.8}, {"branch": 3, "at": "q = (3/17, 1/17, 1/17)", "equivalent_wavevectors": 24, "frequency_cm-1": 68, "speed_km_per_s": 5.8, "lifetime_ps": 16, "percent_of_heat": 2.5}, {"branch": 1, "at": "q = (2/17, 2/17, 0)", "equivalent_wavevectors": 12, "frequency_cm-1": 31, "speed_km_per_s": 3.2, "lifetime_ps": 95, "percent_of_heat": 2.4}, {"branch": 3, "at": "q = (5/17, 1/17, 1/17)", "equivalent_wavevectors": 24, "frequency_cm-1": 100, "speed_km_per_s": 4.9, "lifetime_ps": 23, "percent_of_heat": 2.3}, {"branch": 2, "at": "q = (2/17, 2/17, 0)", "equivalent_wavevectors": 12, "frequency_cm-1": 39, "speed_km_per_s": 3.9, "lifetime_ps": 59, "percent_of_heat": 2.2}], "heat_capacity_weighted_anharmonic_linewidth_percent_of_frequency": 1.4, "cubic_forces_at_classical_thermal_displacements_percent_of_harmonic": 18, "four_phonon_percent_of_heat_carrying_phonons_scattering": 15, "tunnelling_percent_of_conductivity": 1}, "ground_state": {"method": "r²SCAN", "program": "dft", "energy_above_hull_meV_per_atom": 44, "magnetic_order": "none"}, "notes_on_the_results": {"notes": ["The conductivity would be 19% higher without four-phonon scattering, and 1% lower in the relaxation-time approximation.", "Our own correction for the longest sound waves, which phono3py's mesh samples poorly, gives 11% of the conductivity.", "By the fitted force constants, the lowest optical mode at Γ is 323 cm⁻¹, with 73% of its kinetic energy on Si and 23% on Ga; and the lowest mode of the waves that double the cell, at L, is 78 cm⁻¹, moving the atoms mostly across the wavevector, with 74% of its kinetic energy on Ga and 17% on Si. A mode can be low because its atoms are heavy, so these shares needn't show which atom is held most loosely.", "A separate calculation of its harmonic spectrum, by frozen waves, found no imaginary mode at its own wavevectors.", "The remaining notes are on the crystal's structure and ground state.", "Another structure of this formula, one built by analogy with a form of LiGaGe, in space group P6_3mc, lies 37 meV per atom below the crystal.", "In r²SCAN, a gap as narrow as this crystal's is often half the real one, or less."]}, "run_times": {"this_property": ["Drawing of randomly displaced supercells: 1 s on 4 vCPUs (Intel Xeon).", "r²SCAN single point, 82 runs: from 4 s (21 atoms, 60 k-points) to 24 s (30 atoms, 100 k-points) on 16 vCPUs, summing to 13 min.", "r²SCAN DFPT permittivity and Born charges with their ground state (3 atoms, 7×7×7 k-mesh, 12×12×12 k-mesh for the density and further k-points of its own for the field's response): 25 s on 4 vCPUs (AMD EPYC).", "phono3py and FourPhonon, phonon Boltzmann transport with three-phonon scattering and randomly sampled four-phonon processes, after a fit of force constants to given forces (3 atoms, 4,913 three-phonon q-points): 2.7 min on 16 vCPUs (AMD EPYC).", "Together these used 4.1 vCPU-hours."]}}